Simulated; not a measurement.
{"step": "CH3CCH* → CH2CCH* + H*", "face": "Mo(111)", "about": "Part of a network of reactions for the thermal atomic layer deposition of Mo on itself. The slab was cut from the crystal at rev-vdW-DF2's lattice (a = 3.149 Å), and is 9.7 Å thick, with its lowest 50% of atoms held. In rev-vdW-DF2 its surface energy is 8% above that of the lowest face that was tried, (110). In rev-vdW-DF2's tests of this slab with Cl, CO and an adatom, a finer k-mesh than the energies' moved an energy of adsorption by up to 0.03 eV (1.5%), a wider cell (where the site was the same) by 0.010 eV (0.6%), and more held layers by 0.06 eV (3.7%), where the percentages are of those energies' mean size.", "method": "Plane-wave PAW DFT in our DFT code. rev-vdW-DF2 made the structures and vibrations, from starts that learned potentials proposed, and r²SCAN+rVV10, optB88-vdW and RPBE are single points on those structures. optB88-vdW is close kin to rev-vdW-DF2, so their agreement shows little, and RPBE has no dispersion, so it binds large fragments too weakly. A star marks what is adsorbed. Each fragment is alone in its cell on a clean face, where a film that grows is crowded and rough. Energies are electronic, with no zero-point energy unless they say so. The slab is Mo84, with its lowest 42 atoms held, in a cell of 1.20 nm² by 25 Å, with a dipole correction. Its k-mesh is 2×2 shifted for structures and 3×3 shifted for energies, which are extrapolated from a Gaussian smearing of 0.2 eV. Each energy had a search for lower electronic states. rev-vdW-DF2's also tested for a magnet, and the other methods have spin only where it found one. Wavenumbers are with the slab held still, so by the reduced mass the stretch of a bond to one of its atoms is too low, by up to about half where that atom is much the lighter. Reactants and products are each at their lowest found, and apart, from runs that aren't among those timed here. Free molecules and solids were relaxed in rev-vdW-DF2 too, in cells and meshes of their own, and each method has one cutoff for them and the slab. Atoms count as bonded within 1.22 times the sum of their covalent radii plus 0.1 Å, and hollows of different stacking aren't told apart.", "search": "The learned potential PET-MAD began 18 scans and 40 guesses with the bonds half made, and refined the lowest, which it also tried at 24 other places. Another learned potential climbed from 32 copies of the lowest tops. DFT tried 1 of the lowest paths, and a lower one may exist. Moves between sites and conformers are taken to be faster than the step. One calculator jumped between all these structures, which is the likely cause of any warning on its trajectory's energy.", "known_errors": ["Against 15 barriers of small molecules on Ru, Rh, Ir and NiAl, derived from measurements (three are those of functionals that match molecular beams, one of them RPBE), the mean absolute error was 0.41 eV (46% of the mean size) in rev-vdW-DF2, 0.50 (55%) in r²SCAN+rVV10, 0.35 (39%) in optB88-vdW and 0.16 (18%) in RPBE. On average rev-vdW-DF2 put the 7 from the gas 0.56 eV (77%) too low, the 5 splittings on the surface 0.29 eV (31%) too low and the 3 recombinations 0.28 eV (22%) too high. In rev-vdW-DF2, 29 differences between them of over 0.2 eV (0.87 on average) were 58% off, and 86% had the right sign. So rev-vdW-DF2 missed our pass mark (0.2 eV and 25%, with differences under 50% off and 85% right in sign). RPBE met it. Trends between faces are barely tested. No measured case had a halogen, a precursor or a large ligand, or was on Mo or a silicide.", "A random 162 steps were searched again on PET-MAD alone, about three times as hard and from another seed. In rev-vdW-DF2 its top was over 0.1 eV lower (about 14% of a typical barrier) in 24, and that much higher in 11. Only 10 of the lower ones were converged saddles that lead to the products, and those were at most 0.5 eV lower.", "As a test of the program alone, VASP made r²SCAN+rVV10 single points on the same structures for 1099 steps of smaller fragments without spin. Its barriers differed from our DFT code's by a mean 0.004 eV (0.6% of their mean size), and by at most 0.03."], "outcome": "The top is a saddle that was converged on DFT's forces, with a negative curvature along its mode. DFT relaxations from its two sides gave the structures before and after it. Those could stop at 0.05 eV/Å, so either may be a shelf and no true minimum.", "top_above_the_reactants_eV": {"rev-vdW-DF2": 0.46, "r²SCAN+rVV10": 0.49, "optB88-vdW": 0.52, "RPBE": 0.52, "range": "0.06 eV, 12% of their mean size (0.06 eV without RPBE)"}, "top_above_the_free_molecule_eV": {"rev-vdW-DF2": -2.73, "r²SCAN+rVV10": -3.01, "optB88-vdW": -2.44, "RPBE": -1.51, "range": "1.50 eV, 62% of their mean size (0.57 eV without RPBE)", "signs": "agree"}, "reaction_energy_eV": {"rev-vdW-DF2": -0.36, "r²SCAN+rVV10": -0.42, "optB88-vdW": -0.36, "RPBE": -0.35, "range": "0.07 eV, 19% of their mean size (0.06 eV without RPBE)", "signs": "agree"}, "rates": {"about": "By transition-state theory, at kT/h over the highest in free energy of the top and the two sides, with no tunnelling, diffusion or count of equivalent paths. Where two fragments meet, a constant is per site, and is to be multiplied by both coverages. The adsorbate's atoms vibrate harmonically on a rigid slab, with imaginary modes and those under 50 cm⁻¹ raised to that, which understates the entropy of what is loosely bound.", "°C": [200, 300, 400], "forward": {"rev-vdW-DF2_zero_point_change_to_the_top_eV": -0.14, "rev-vdW-DF2_prefactor_over_the_top_at_300_°C_per_s": "2.7e+12", "log10_rate_constant_per_s": {"rev-vdW-DF2": [9.0, 9.6, 10.0], "r²SCAN+rVV10": [8.7, 9.4, 9.9], "optB88-vdW": [8.4, 9.1, 9.6], "RPBE": [8.3, 9.0, 9.6], "range": [0.7, 0.6, 0.4], "range_without_RPBE": [0.6, 0.5, 0.4]}}, "backward": {"rev-vdW-DF2_zero_point_change_to_the_top_eV": 0.01, "rev-vdW-DF2_prefactor_over_the_top_at_300_°C_per_s": "4.4e+12", "log10_rate_constant_per_s": {"rev-vdW-DF2": [3.8, 5.4, 6.5], "r²SCAN+rVV10": [2.9, 4.6, 5.8], "optB88-vdW": [3.2, 4.9, 6.0], "RPBE": [3.2, 4.9, 6.0], "range": [0.9, 0.8, 0.7], "range_without_RPBE": [0.9, 0.8, 0.7]}}, "from_the_gas": {"about": "Of an ideal gas that is trapped at every collision, and then either leaves or takes this step, on 15 sites a nm².", "collisions_per_site_and_s_at_10_Pa": [13000.0, 12000.0, 11000.0], "log10_chance_per_collision": {"rev-vdW-DF2": [0.0, 0.0, 0.0], "r²SCAN+rVV10": [0.0, 0.0, 0.0], "optB88-vdW": [0.0, 0.0, 0.0], "RPBE": [0.0, 0.0, 0.0], "range": [0.0, 0.0, 0.0], "range_without_RPBE": [0.0, 0.0, 0.0]}}}, "in_rev-vdW-DF2": {"apart": {"CH3CCH*": "C to 4 Mo (×2); C to 1 Mo", "CH2CCH*": "C to 4 Mo (×2); C to 1 Mo", "H*": "H to 2 Mo"}, "along_the_path": {"before": {"eV_against_the_top_on_the_structures_mesh": -0.44, "parting_C4–H6_Å": 1.13, "bonded": "C to 4 Mo (×2); C to 1 Mo"}, "top": {"eV_against_the_top_on_the_structures_mesh": 0.0, "parting_C4–H6_Å": 1.52, "bonded": "C to 4 Mo (×2); C to 1 Mo; H to 1 Mo"}, "after": {"eV_against_the_top_on_the_structures_mesh": -0.76, "parting_C4–H6_Å": 2.66, "bonded": "C to 4 Mo (×2); C to 1 Mo; H to 2 Mo"}}, "at_the_top": {"bonds_to_the_slab_Å": {"C1–Mo(s)": [2.21, 2.24, 2.28, 2.38], "C3–Mo(s)": [2.28, 2.3, 2.4, 2.47], "C4–Mo(s)": [2.28], "H6–Mo(s)": [1.87]}, "own_bonds_Å": {"C1–H2": 1.14, "C1–C3": 1.49, "C3–C4": 1.47, "C4–H5": 1.1, "C4–H7": 1.1}, "bader_charge_e": -1.59, "bader_charges_e": {"C1": -0.74, "H2": -0.03, "C3": -0.56, "C4": -0.18, "H5": 0.04, "H6": -0.15, "H7": 0.03}, "work_function_eV": {"clean": 4.27, "with_it": 4.03}, "d_band_centre_of_the_bonded_atoms_when_clean_eV": -0.16, "largest_move_of_a_slab_atom_Å": 0.1, "wavenumbers_cm-1": "1086i 208 267 319 349 371 444 594 637 684 844 853 984 1010 1088 1126 1384 1535 2526 2915 2988", "structure_Å": "C1 0.00 0.00 0.60; H2 -0.29 -0.63 1.51; C3 1.38 0.53 0.79; C4 2.11 -0.16 1.87; H5 1.50 -0.57 2.68; H6 2.26 -1.57 1.34; H7 3.01 0.34 2.29; Mo(s) 0.91 -0.24 -1.44; Mo(s) -1.75 0.33 -0.71; Mo(s) -0.79 -2.17 0.03; Mo(s) 0.04 2.21 0.04; Mo(s) 2.60 1.81 -0.67; Mo(s) 3.37 -0.76 0.07"}}, "notes": ["No barrier was sought between the gas and its adsorbed state."], "run_times": ["a search for a fragment's poses with the learned potential PET-MAD (91 atoms): 499 s on 16 vCPUs (AMD EPYC).", "a search for a step's saddles with the learned potential PET-MAD (91 atoms): 274 s on 16 vCPUs (AMD EPYC).", "rev-vdW-DF2 search for a saddle and its ends in our DFT code, with the learned potential PET-MAD choosing the steps (91 atoms): 676 s on 16 vCPUs (AMD EPYC).", "rev-vdW-DF2 relaxation of a slab in our DFT code (84 atoms): 71 s on 16 vCPUs (Intel Xeon).", "rev-vdW-DF2 single point on a slab in our DFT code, with a search for lower electronic states, 3 runs (84 to 91 atoms): 55 to 929 s each on 16 vCPUs (AMD EPYC, Intel Xeon).", "r²SCAN+rVV10 single point on a slab in our DFT code, with a search for lower electronic states, 2 runs (84 to 91 atoms): 183 to 499 s each on 16 vCPUs (AMD EPYC, Intel Xeon).", "optB88-vdW single point on a slab in our DFT code, with a search for lower electronic states, 2 runs (84 to 91 atoms): 81 to 215 s each on 16 vCPUs (Intel Xeon).", "RPBE single point on a slab in our DFT code, with a search for lower electronic states, 2 runs (84 to 91 atoms): 74 to 168 s each on 16 vCPUs (AMD EPYC, Intel Xeon).", "searches for saddles and their ends with a learned potential, and not DFT (91 atoms): 19 s on one shared H100.", "rev-vdW-DF2 force constants of an adsorbate by finite differences in our DFT code, 2 runs (91 atoms): 318 to 401 s each on 16 vCPUs (AMD EPYC)."]}